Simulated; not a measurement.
{"material": "amorphous Al₄₁Si₃₃Mg₂₆ oxide", "family": "silicate, aluminate and oxynitride glasses", "design": {"Al": 41, "Mg": 26, "Sr": 0, "La": 0, "Y": 0, "Sc": 0, "Ta": 0, "Ti": 0, "nitrogen": 0}, "nominal_atomic_percent": {"Al": 16.17, "Si": 13.02, "Mg": 10.26, "O": 60.55}, "method": "A learned potential (a NEP fitted to r²SCAN) cooled 16 melts of about 400 atoms from 3634 K at 7 K/ps in LAMMPS. Anions were kept from pairing in the melts, and any percentage of N in the name is of the anions. The densities and neighbours are the potential's, at 300 K, over the 16 that stayed amorphous. The mean coordination counts the anions around a cation, which lie within 2.4 Å of Al, 2.7 Å of Mg and 2.1 Å of Si. The neighbours are counted in the same way. The rest are means over small cells, which the potential quenched faster. r²SCAN in the DFT code relaxed the atoms without spin, in a cell whose volume the potential had set, and HSE06 was run on the result. A gap lies between a cell's highest filled and lowest empty levels at Γ, so tail and defect states count. The formation energy is from the elements' crystals and O₂ and N₂ molecules, with no correction. The quench is many orders of magnitude faster than any real melt's, and the glass has no hydrogen or pores, so a deposited film may be denser or lighter. This composition may crystallise or unmix when it is really melted.", "check_against_measurements": {"summary": "This method's density was compared with 56 measurements on bulk silicate, aluminate and oxynitride glasses, of which 23 were new after the potential's last refit. It was 4% low on average and 11% low at worst, in the only glass with Ta, and a change between two glasses was off by 3.7% (root mean square). Only one glass had Ti, and every one with nitrogen also had Mg, Sr, Sc, Y or La. The number density is the same quantity over the known mean mass, so it has the same errors. No deposited film was compared, and nor was any gap, formation energy or coordination number.", "properties": {"density": {"bar": "met", "least_change_taken_as_resolved": "8%"}, "number density": {"bar": "met", "least_change_taken_as_resolved": "8%"}}}, "density_g_per_cm3": {"mean": 2.66, "standard_error": 0.013}, "atoms_per_nm3": {"mean": 79.294, "standard_error": 0.385}, "mean_coordination": {"mean": 4.319, "standard_error": 0.009}, "formation_energy_ev_per_atom": {"mean": -3.002, "standard_error": 0.003}, "r2scan_gap_ev": {"mean": 4.088, "standard_error": 0.104}, "hse06_gap_ev": {"mean": 5.184, "standard_error": 0.109}, "each_glass_density_g_per_cm3": [2.656, 2.662, 2.59, 2.697, 2.644, 2.668, 2.671, 2.647, 2.723, 2.641, 2.63, 2.653, 2.725, 2.762, 2.64, 2.548], "neighbours": {"Al": {"O": {"number": 4.219, "distance_angstrom": 1.797}}, "Mg": {"O": {"number": 4.878, "distance_angstrom": 2.105}}, "Si": {"O": {"number": 4.002, "distance_angstrom": 1.633}}}, "small_cells": {"asked": 6, "relaxed": 6, "with_hse06": 6, "whose_relaxation_ended_early": 0, "with_crystalline_order": 0}, "run_times": ["a learned potential's quench at 7 K/ps in LAMMPS, 4 melts to a run, 4 runs (398 to 403 atoms): 3,753 to 3,790 s each on 4 vCPUs (AMD EPYC).", "a learned potential's quench of 6 small cells in LAMMPS (76 atoms): 193 s on 4 vCPUs (AMD EPYC).", "r²SCAN relaxation, 6 runs (76 to 81 atoms): 13 to 45 s each on 16 vCPUs (AMD EPYC, Intel Xeon).", "r²SCAN single point, 6 runs (76 to 81 atoms): 7 to 9 s each on 16 vCPUs (AMD EPYC, Intel Xeon).", "HSE06 single point, 6 runs (76 to 81 atoms): 14 to 34 s each on 16 vCPUs (AMD EPYC, Intel Xeon)."]}